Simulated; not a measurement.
{"formula": "Ba2ThCd2Sb4", "space_group": "C2/m", "property": "Bader charges", "method": {"name": "r²SCAN+rVV10, with Bader's analysis of the density", "program": "our DFT code", "known_error": "In our tests on over 100 crystals, our DFT code's and VASP's mean charges of an element differed by 0.01 e in the median, and by about 0.3 e at most, in perchlorates, where our DFT code's match a calculation with all the electrons."}, "notes": ["Sites are numbered by element in the order of the structure's list, and are given only where an element's atoms differ by 0.05 e or more.", "A Bader charge is not an oxidation state: in a salt it's usually smaller, and in an alloy it also counts how the atoms share the space.", "Our own script averages the atoms' charges, and gives any maximum of the density on a bond between two like atoms of a non-metal or metalloid to those atoms.", "The values leave out spin–orbit coupling."], "caution": "The crystal's structure or ground state is in some doubt; see the notes after the results.", "values": {"mean_charges_e": {"Ba": 1.32, "Th": 1.84, "Cd": 0.21, "Sb": -1.22}, "charges_of_unlike_sites_e": {"Sb1": -1.1, "Sb2": -1.35}, "mean_basin_volumes_Å3": {"Ba": 29.7, "Th": 25.0, "Cd": 23.1, "Sb": 42.2}}, "structure": {"cell": {"a": 16.736, "b": 4.588, "c": 8.314, "beta": 110.35}, "sites": [["Ba", "4i", 0.1301, 0, 0.5754], ["Th", "2a", 0, 0, 0], ["Cd", "4i", 0.3235, 0, 0.0091], ["Sb", "4i", 0.2044, 0, 0.212], ["Sb", "4i", 0.4903, 0, 0.2574]], "relaxed_in": "r²SCAN+rVV10", "starting_structure": "a calculated one from the Alexandria database"}, "ground_state": {"method": "r²SCAN+rVV10", "program": "our DFT code", "energy_above_hull_meV_per_atom": 0, "magnetic_order": "none"}, "notes_on_the_results": {"notes": ["The remaining notes are on the crystal's structure and ground state.", "In r²SCAN+rVV10, a gap as narrow as this crystal's is often half the real one, or less."]}, "run_times": {"this_property": ["Our DFT code, r²SCAN+rVV10 single point with Bader charges (9 atoms, 128 k-points): 49 s on 4 vCPUs (Intel Xeon)."]}}